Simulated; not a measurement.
{"material": "AlN with Zn on 8.33% of the cation sites and Ti on 8.33% of the cation sites, as a (0001) film at -1% biaxial strain", "series": ["AlN with 4 X on cation sites and 4 Ti on cation sites, in a cell of 48 formula units, as a film at -1% strain: the element X changes", "AlN with 4 Zn on cation sites and 4 Ti on cation sites, in a cell of 48 formula units, as a film: the strain changes", "AlN with 4 Zn on cation sites and 4 X on cation sites, in a cell of 48 formula units, as a film at -1% strain: the element X changes", "AlN with n Zn on cation sites and n Ti on cation sites, in a cell of 48 formula units, as a film at -1% strain: the number n changes"], "method": "Plane-wave PAW DFT in our DFT code, with static nuclei, in a neutral periodic cell of 48 formula units, Al40Zn4Ti4N48. Structures were searched with the learned potential PET-MAD, which also proposed the steps, and relaxed on r²SCAN+rVV10's forces at the k-point (¼, ¼, ¼). Values in r²SCAN, PBEsol and LDA are each relaxed again in that functional, on its own lattice, and HSE06's are single points on the r²SCAN+rVV10 structures. Energies, gaps and charges are taken on four k-points that include Γ, after a search for lower electronic states, which also tries spin in the main method, and in the others if the gap is narrow. A gap is between the last filled and the first empty level there, a defect's included. The smooth cutoff is centred at 570 eV, or 510 eV in HSE06. The film is a bulk cell with no surfaces, whose plane is held at this strain from the same composition's stress-free wurtzite phase (positive is tensile). Its height is free. The cations are in one fixed quasi-random arrangement. Coordinations are Hoppe's effective ones, with their weighted bond lengths. The dopants' and vacancies' sites aren't searched again in the reversed state, so it can differ in energy. Uniform reversal is a climbing elastic band on which the columns of atoms along c are held in step. The atoms are otherwise free. A barrier is its top over the starting state. That top wasn't tested for a second unstable direction, so a lower way may lie beside it. The polarisation is half the charge that a reversal moves along c, by Berry phases. Those phases, and the images' and the reversed state's energies, are at (¼, ¼, ¼). The steepest slope is the field along c at which the band's own path would run downhill throughout. Nothing is relaxed in a field, so it only estimates the intrinsic coercive field. Real films switch by nuclei and moving walls, at lower fields. The free path holds no atoms, and its barrier depends on the cell's size. It was searched with PET-MAD, on which its way between the saddles rests. The other methods have only the saddle that is highest in the main one.", "known_errors": ["The checks against measurements give mean differences, for r²SCAN+rVV10 unless another method is named. Our marks were set beforehand. A value's is in brackets, and changes between compositions or stresses have to be within 50% of their size, with 80% going the right way.", "The polarisation, against the remanent one of AlScN, AlBN, AlYN, AlGdN, GaScN and ZnMgO films: 7% off on 15 values (mark 10%); the changes are 37% off; 6 of 6 go the right way. This met our marks.", "The steepest slope of a uniform reversal's energy against its polarisation, in stress-free cells, against alloy films' coercive fields: 4.0 times as large on 9 values (mark 50%). This missed our marks. In clamped AlScN it's 6 times. Films switch by nuclei and moving walls.", "That slope's relative changes, against those of coercive fields: the changes are 39% off; 12 of 14 go the right way. This met our marks.", "Barriers have no measured values. Other dopants weren't checked, nor the effects of vacancies.", "VASP's r²SCAN+rVV10 differs by 1% on 6 barriers (of 228 meV per formula unit on average).", "In undoped crystals, on 24 barriers (of 409 meV per formula unit on average), the differences from the RPA are 3% for r²SCAN+rVV10, 4% for r²SCAN, 8% for PBEsol, 4% for LDA and 2% for HSE06.", "The free path is searched twice, the second time harder, and the lower sound one is kept. ", "Our DFT code warns that the Berry phases' mesh is coarse, but 2×2×4 k-points changed 7 polarisations by 0.2% at most.", "Another quasi-random arrangement of the dopants changed 12 uniform barriers by 4% on average, and 19 meV per formula unit at most."], "starting_state": {"r²SCAN+rVV10": {"a_A": 3.106, "c_A": 5.022, "c_over_a": 1.617, "mean_u": 0.3803, "least_and_most_buckling_of_a_column_A": [0.48, 0.66], "volume_per_cation_site_A3": 20.98, "by_element": {"Al": {"coordination": 4.0, "bond_A": 1.88, "bader_charge_e": 2.5}, "Zn": {"coordination": 4.0, "bond_A": 2.015, "bader_charge_e": 1.1}, "Ti": {"coordination": 4.0, "bond_A": 1.914, "bader_charge_e": 2.04}, "N": {"coordination": 3.9, "bond_A": 1.891, "bader_charge_e": -2.35}}, "mean_stress_in_the_plane_GPa": -4.5}, "gap_eV": {"r²SCAN+rVV10": 2.05, "HSE06": 3.01}}, "uniform_reversal": {"by the layered hexagonal structure": {"motion": "Each buckled layer flattens, and buckles the other way.", "barrier_meV_per_formula_unit": {"r²SCAN+rVV10": 430.4, "r²SCAN": 434.6, "PBEsol": 391.4, "LDA": 400.3, "HSE06": 427.6}, "polarisation_uC_per_cm2": {"r²SCAN+rVV10": 135.6, "r²SCAN": 135.4, "PBEsol": 134.8, "LDA": 136.9}, "steepest_slope_as_a_field_there_and_back_MV_per_cm": {"r²SCAN+rVV10": [35.9, 35.1], "r²SCAN": [35.9, 35.1], "PBEsol": [32.8, 32.1], "LDA": [34.3, 33.5]}, "reversed_state's_energy_meV_per_formula_unit": {"r²SCAN+rVV10": 4.1, "r²SCAN": 4.1, "PBEsol": 3.5, "LDA": 3.5}, "r²SCAN+rVV10": {"anions'_mean_travel_against_the_cations_A": 1.2, "effective_charge_of_an_anion_over_that_travel_e": -2.96, "images": {"charge_switched_uC_per_cm2": [0.0, 8.3, 22.0, 43.0, 71.6, 103.7, 135.3, 167.5, 199.5, 228.7, 249.3, 262.8, 271.3], "energy_meV_per_formula_unit": [0.0, 22.4, 84.2, 181.5, 301.7, 397.2, 430.3, 396.2, 301.1, 179.4, 85.6, 25.9, 4.1], "largest_force_left_eV_per_A": 0.06}}, "top": {"r²SCAN+rVV10": {"a_A": 3.106, "c_A": 4.518, "c_over_a": 1.454, "mean_u": 0.4994, "least_and_most_buckling_of_a_column_A": [0.0, 0.01], "volume_per_cation_site_A3": 18.87, "by_element": {"Al": {"coordination": 3.4, "bond_A": 1.805, "bader_charge_e": 2.52}, "Zn": {"coordination": 3.2, "bond_A": 1.89, "bader_charge_e": 1.12}, "Ti": {"coordination": 3.8, "bond_A": 1.873, "bader_charge_e": 2.04}, "N": {"coordination": 3.4, "bond_A": 1.817, "bader_charge_e": -2.37}}, "mean_stress_in_the_plane_GPa": -37.8}, "gap_eV": {"r²SCAN+rVV10": 1.46, "HSE06": 2.35}}}}, "lowest_free_path_found": {"search": "PET-MAD relaxed 10 paths, towards 1 reversed state. The one that was kept, by its r²SCAN+rVV10 top, began as the route by the layered hexagonal structure, taken by single columns. It has 22 high summits in PET-MAD, of which r²SCAN+rVV10 refined 1.", "barrier_meV_per_formula_unit": {"r²SCAN+rVV10": 87.7, "r²SCAN": 83.4, "PBEsol": 86.1, "LDA": 90.3, "HSE06": 83.8}, "r²SCAN+rVV10": {"barrier_eV_per_cell": 4.21, "barrier_over_the_lowest_uniform_one": 0.2, "columns_at_the_top": {"under a fifth of the way": 7, "on their way": 1, "over four fifths of the way": 16}}, "top": {"r²SCAN+rVV10": {"a_A": 3.106, "c_A": 5.123, "c_over_a": 1.65, "mean_u": 0.5436, "least_and_most_buckling_of_a_column_A": [-0.69, 0.69], "volume_per_cation_site_A3": 21.4, "by_element": {"Al": {"coordination": 3.9, "bond_A": 1.872, "bader_charge_e": 2.5}, "Zn": {"coordination": 3.8, "bond_A": 2.006, "bader_charge_e": 1.09}, "Ti": {"coordination": 4.0, "bond_A": 1.914, "bader_charge_e": 2.04}, "N": {"coordination": 3.9, "bond_A": 1.883, "bader_charge_e": -2.35}}, "mean_stress_in_the_plane_GPa": -5.3}, "gap_eV": {"r²SCAN+rVV10": 1.86, "HSE06": 2.76}}}, "changes": {"from": "AlN with Zn on 8.33% of the cation sites and Ti on 8.33% of the cation sites, as a (0001) film at 0% biaxial strain", "the barrier to uniform reversal by the layered hexagonal structure, in meV per formula unit": {"r²SCAN+rVV10": 74.9, "r²SCAN": 73.1, "PBEsol": 72.9, "LDA": 76.4, "HSE06": 73.6, "methods_agree_on_the_sign": "yes"}, "the barrier on the lowest free path found, in meV per formula unit": {"r²SCAN+rVV10": 5.9, "r²SCAN": 5.2, "PBEsol": 6.9, "LDA": 7.6, "HSE06": 5.8, "methods_agree_on_the_sign": "yes"}, "the polarisation that reverses by the layered hexagonal structure, in μC/cm²": {"r²SCAN+rVV10": 5.0, "r²SCAN": 5.0, "PBEsol": 5.3, "LDA": 5.4, "methods_agree_on_the_sign": "yes"}}, "r²SCAN+rVV10_structure_at_the_top_by_the_layered_hexagonal_structure": {"cell_A": [[9.318, 0.0, 0.0], [0.0, 10.76, 0.0], [0.0, 0.0, 9.035]], "fractional_positions": {"Al": "0.0036 0.9997 0.9729; 0.1681 0.2470 0.9719; 0.0008 0.1648 0.2198; 0.1673 0.4138 0.2109; 0.9959 0.9997 0.4675; 0.1632 0.2490 0.4682; 0.0003 0.1650 0.7206; 0.1630 0.4117 0.7290; 0.0009 0.5010 0.9650; 0.1678 0.7532 0.9521; 0.0020 0.6688 0.2194; 0.1679 0.9200 0.2302; 0.9984 0.5010 0.4756; 0.1650 0.7511 0.4876; 0.9990 0.6662 0.7211; 0.1664 0.9222 0.7104; 0.3315 0.0011 0.9715; 0.4965 0.2498 0.9622; 0.3337 0.1664 0.2310; 0.4967 0.4109 0.2152; 0.5043 0.2479 0.4773; 0.3313 0.1641 0.7092; 0.3344 0.5000 0.9549; 0.4987 0.7502 0.9491; 0.4993 0.9232 0.2201; 0.5021 0.7522 0.4915; 0.5008 0.9233 0.7205; 0.8351 0.2502 0.9606; 0.6638 0.1642 0.2085; 0.6693 0.0004 0.4685; 0.8317 0.2479 0.4797; 0.6677 0.1626 0.7310; 0.8361 0.4151 0.7209; 0.6644 0.4986 0.9517; 0.8350 0.7490 0.9628; 0.8329 0.9200 0.2091; 0.6675 0.4993 0.4892; 0.8343 0.7525 0.4781; 0.6705 0.6689 0.7208; 0.8335 0.9190 0.7310", "Zn": "0.3352 0.0004 0.4692; 0.5018 0.4113 0.7254; 0.3329 0.6696 0.7229; 0.6645 0.9992 0.9709", "Ti": "0.3305 0.6673 0.2181; 0.3343 0.4983 0.4878; 0.8336 0.4143 0.2200; 0.6665 0.6686 0.2201", "N": "0.0002 0.0006 0.2194; 0.1651 0.2497 0.2211; 0.9975 0.1666 0.4686; 0.1607 0.4157 0.4691; 0.9987 0.0014 0.7205; 0.1644 0.2484 0.7187; 0.9998 0.1673 0.9714; 0.1669 0.4161 0.9699; 0.0047 0.5023 0.2191; 0.1633 0.7535 0.2218; 0.9990 0.6656 0.4696; 0.1588 0.9144 0.4691; 0.0000 0.4995 0.7213; 0.1585 0.7552 0.7177; 0.0024 0.6660 0.9703; 0.1658 0.9157 0.9714; 0.3316 0.0024 0.2054; 0.4998 0.2469 0.2210; 0.3323 0.1763 0.4705; 0.5056 0.4160 0.4536; 0.3321 0.0001 0.7352; 0.5007 0.2401 0.7183; 0.3324 0.1687 0.9696; 0.4990 0.4182 0.9850; 0.3309 0.4957 0.2254; 0.5007 0.7555 0.2209; 0.3345 0.6704 0.4563; 0.5068 0.9128 0.4675; 0.3260 0.4959 0.7140; 0.5087 0.7541 0.7197; 0.3327 0.6654 0.9827; 0.4929 0.9113 0.9725; 0.6683 0.0006 0.2340; 0.8333 0.2462 0.2179; 0.6693 0.1677 0.4690; 0.8334 0.4159 0.4667; 0.6698 0.9996 0.7047; 0.8343 0.2506 0.7225; 0.6673 0.1754 0.9696; 0.8336 0.4183 0.9740; 0.6625 0.4973 0.2209; 0.8372 0.7520 0.2184; 0.6680 0.6652 0.4670; 0.8346 0.9147 0.4683; 0.6752 0.5037 0.7202; 0.8348 0.7507 0.7223; 0.6662 0.6652 0.9735; 0.8412 0.9127 0.9711"}}, "run_times": ["one route's r²SCAN+rVV10 relaxations and elastic bands in our DFT code, with starts and steps from PET-MAD (96 atoms): 487 s on 8 vCPUs (AMD EPYC 9755).", "a search for paths with PET-MAD, and its r²SCAN+rVV10 saddles in our DFT code, 2 runs (96 atoms): 3,030 to 4,810 s each on 16 vCPUs (Intel Xeon 6975P-C, Intel Xeon Platinum 8488C).", "r²SCAN+rVV10 single points in our DFT code, with a search for lower electronic states and Bader charges (96 atoms): 549 s on 8 vCPUs (AMD EPYC 9755).", "the phases, bands and saddle relaxed again in r²SCAN, in our DFT code, with steps from PET-MAD (96 atoms): 475 s on 8 vCPUs (AMD EPYC 9755).", "r²SCAN single points in our DFT code, with a search for lower electronic states (96 atoms): 205 s on 8 vCPUs (AMD EPYC 9755).", "the phases, bands and saddle relaxed again in PBEsol, in our DFT code, with steps from PET-MAD (96 atoms): 422 s on 8 vCPUs (AMD EPYC 9755).", "PBEsol single points in our DFT code, with a search for lower electronic states (96 atoms): 46 s on 8 vCPUs (AMD EPYC 9755).", "the phases, bands and saddle relaxed again in LDA, in our DFT code, with steps from PET-MAD (96 atoms): 378 s on 8 vCPUs (AMD EPYC 9755).", "LDA single points in our DFT code, with a search for lower electronic states (96 atoms): 58 s on 8 vCPUs (AMD EPYC 9755).", "HSE06 single points in our DFT code, with a search for lower electronic states (96 atoms): 26 s on one H100.", "r²SCAN+rVV10 single points in our DFT code, with a search for lower electronic states and Berry phases (96 atoms): 413 s on 8 vCPUs (AMD EPYC 9755).", "r²SCAN single points in our DFT code, with a search for lower electronic states and Berry phases (96 atoms): 355 s on 8 vCPUs (AMD EPYC 9755).", "PBEsol single points in our DFT code, with a search for lower electronic states and Berry phases (96 atoms): 96 s on 8 vCPUs (AMD EPYC 9755).", "LDA single points in our DFT code, with a search for lower electronic states and Berry phases (96 atoms): 83 s on 8 vCPUs (AMD EPYC 9755)."]}